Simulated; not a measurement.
{"formula": "Ca2P2Se6", "space_group": "P2_1/c", "property": "lattice thermal conductivity", "of": {"temperature_K": 600}, "method": {"name": "the phonons' Boltzmann equation with three-phonon, four-phonon and isotope scattering, and wave-like tunnelling between branches, on forces from r²SCAN", "program": "The DFT code, phono3py 4.13 and FourPhonon 1.3, with our own scripts for the force constants", "known_error": "In our test of r²SCAN near 300 K on 7 crystals with such strongly damped phonons, it was typically a factor of 1.4 from the measured value, and mostly too low."}, "notes": ["The conductivity is a mean over directions, for the perfect lattice as it is at 0 K, whether or not that survives to this temperature.", "The force constants were fitted to the forces in 70 randomly displaced supercells, with Born charges found by perturbation theory with r²SCAN.", "The strongest bonds set the cubic forces' share, which says little of a loosely held atom.", "The carriers' medians are weighted by the heat that each mode carries, and that of the free path needn't be the product of the other two. These medians follow whichever modes still carry the heat, so more scattering can raise them.", "Branches are counted from the lowest at each wavevector.", "The phonons' mesh has 315 wavevectors, and a listed mode's share of the heat is that of all its equivalent wavevectors together. The modes nearest Γ also stand for the longer waves that the mesh misses, so their shares, and those of the lowest frequencies, depend on the mesh. The four-phonon rates are sampled at random, so the lifetime and share of a mode that is scattered mostly that way can be far off.", "Tunnelling between branches is in the conductivity, and is left out of the shares of the heat and of the medians.", "An element's sites are numbered in the order in which the structure lists them.", "Wavevectors q are in the reciprocal axes of the conventional cell.", "The remaining notes are on the crystal's structure and ground state.", "The gap in r²SCAN is typically 20 to 30% too narrow, by our tests."], "caution": "Some of these results are doubtful; see the notes after them.", "structure": {"cell": {"a": 6.897, "b": 7.575, "c": 11.697, "beta": 124.04}, "sites": [["Ca", "4e", 0.2145, 0.1154, 0.2529], ["P", "4e", 0.1289, 0.6064, 0.0636], ["Se", "4e", 0.0947, 0.1898, 0.9352], ["Se", "4e", 0.2737, 0.7011, 0.9493], ["Se", "4e", 0.3877, 0.0127, 0.7631]], "relaxed_in": "r²SCAN", "starting_structure": "a measured one from the Crystallography Open Database"}, "values": {"conductivity_W_per_m_K": 0.54, "conductivity_by_axis_W_per_m_K": {"a": 0.55, "b": 0.59, "c": 0.54}, "principal_conductivities_W_per_m_K": [0.45, 0.57, 0.59], "isotopically_pure_conductivity_W_per_m_K": 0.54, "conductivity_in_100_nm_grains_W_per_m_K": 0.49, "conductivity_by_axis_within_one_100_nm_grain_W_per_m_K": {"a": 0.5, "b": 0.54, "c": 0.5}, "frequency_below_which_heat_is_carried_in_100_nm_grains_cm-1": {"50%": 33, "90%": 106}, "percent_of_heat_by_the_lowest_three_branches_in_100_nm_grains": 73, "lattice_thermal_diffusivity_mm2_per_s": 0.34, "isochoric_heat_capacity_MJ_per_m3_K": 1.6, "heat_carriers": {"median_free_path_nm": 8.5, "median_speed_km_per_s": 2.0, "median_lifetime_ps": 3.9, "percent_of_heat_capacity_that_carries_half_the_heat": 0.5}, "frequency_below_which_heat_is_carried_cm-1": {"50%": 30, "90%": 99}, "percent_of_heat_by_frequency_cm-1": {"0 to 20": 25, "20 to 40": 44, "40 to 60": 13, "60 to 80": 5, "80 to 100": 4, "100 to 120": 2, "120 to 140": 2, "140 to 160": 2, "over 160": 4}, "percent_of_heat_by_branch": {"1": 27, "2": 25, "3": 24, "4": 3, "5": 1, "6": 1, "7 to 60": 18}, "modes_that_carry_the_most_heat": [{"branch": 3, "at": "q = (0, 1/7, 0)", "equivalent_wavevectors": 2, "frequency_cm-1": 23, "speed_km_per_s": 3.5, "lifetime_ps": 11, "percent_of_heat": 4.2}, {"branch": 3, "at": "q = (1/9, 0, −1/5)", "equivalent_wavevectors": 2, "frequency_cm-1": 24, "speed_km_per_s": 3.6, "lifetime_ps": 8.4, "percent_of_heat": 3.1}, {"branch": 3, "at": "q = (1/9, 1/7, 0)", "equivalent_wavevectors": 4, "frequency_cm-1": 34, "speed_km_per_s": 3.5, "lifetime_ps": 5.1, "percent_of_heat": 3.1}, {"branch": 1, "at": "q = (0, 1/7, 0)", "equivalent_wavevectors": 2, "frequency_cm-1": 14, "speed_km_per_s": 2.1, "lifetime_ps": 17, "percent_of_heat": 2.3}, {"branch": 2, "at": "q = (1/9, 1/7, −1/5)", "equivalent_wavevectors": 4, "frequency_cm-1": 19, "speed_km_per_s": 2.1, "lifetime_ps": 10, "percent_of_heat": 2.3}, {"branch": 2, "at": "q = (1/9, 0, 0)", "equivalent_wavevectors": 2, "frequency_cm-1": 15, "speed_km_per_s": 2.2, "lifetime_ps": 15, "percent_of_heat": 2.2}, {"branch": 3, "at": "q = (0, 0, 1/5)", "equivalent_wavevectors": 2, "frequency_cm-1": 25, "speed_km_per_s": 3.4, "lifetime_ps": 6.2, "percent_of_heat": 2.1}, {"branch": 1, "at": "q = (1/9, 0, 0)", "equivalent_wavevectors": 2, "frequency_cm-1": 13, "speed_km_per_s": 2.0, "lifetime_ps": 17, "percent_of_heat": 2.1}], "heat_capacity_weighted_anharmonic_linewidth_percent_of_frequency": 7.1, "cubic_forces_at_classical_thermal_displacements_percent_of_harmonic": 25, "four_phonon_percent_of_heat_carrying_phonons_scattering": 23, "tunnelling_percent_of_conductivity": 39}, "ground_state": {"method": "r²SCAN", "program": "dft", "energy_above_hull_meV_per_atom": 0, "magnetic_order": "none"}, "notes_on_the_results": {"notes": ["The direction of the lowest principal value lies 25° from the normal to a and b.", "The conductivity would be 20% higher without four-phonon scattering, and unchanged in the relaxation-time approximation.", "Our own correction for the longest sound waves, which phono3py's mesh samples poorly, gives 11% of the conductivity.", "The grains' walls are taken to scatter every phonon. The conductivity in grains includes 0.21 W/(m K) of tunnelling, which was calculated again with the walls' scattering added to the modes' widths. The values by axis within one grain include tunnelling.", "Tunnelling isn't calculated again for the mean values without four-phonon scattering and with one isotope of each element, but is held at 0.21 W/(m K).", "By the fitted force constants, the lowest optical mode at Γ is 41 cm⁻¹, with 79% of its kinetic energy on Se (38% on Se2 and 38% on Se1) and 17% on Ca; and the lowest mode of the waves that double the cell, at q = (0, 0, 1/2), is 34 cm⁻¹, moving the atoms mostly along a, with 77% of its kinetic energy on Se (29% on Se1 and 28% on Se2) and 14% on Ca. Under 40 cm⁻¹ the fit can be off by tens of cm⁻¹, and can hide a weak instability. A mode can be low because its atoms are heavy, so these shares needn't show which atom is held most loosely.", "At 600 K its phonons are strongly damped. Heat then also shifts their frequencies, which is left out, and can change the value by a third or more.", "A separate calculation of its harmonic spectrum, by frozen waves, found no imaginary mode at its own wavevectors.", "The remaining notes are on the crystal's structure and ground state.", "Learned potentials relaxed some other structures of this formula and put them higher, and DFT didn't calculate them, so one may still be lower."]}, "run_times": {"this_property": ["Drawing of randomly displaced supercells: 2 s on 4 vCPUs (AMD EPYC).", "r²SCAN single point, 74 runs: from 15 s (60 atoms, 4 k-points) to 68 s (100 atoms, 9 k-points) on 16 vCPUs (AMD EPYC), summing to 38 min.", "r²SCAN DFPT permittivity and Born charges with their ground state (20 atoms, 36 k-points, further k-points of its own for the field's response): 62 s on 16 vCPUs (AMD EPYC).", "phono3py and FourPhonon, phonon Boltzmann transport with three-phonon scattering and randomly sampled four-phonon processes, after a fit of force constants to given forces (20 atoms, 315 three-phonon q-points): 5.0 min on 16 vCPUs (AMD EPYC).", "Together these used 12 vCPU-hours."]}}